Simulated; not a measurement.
{"formula": "Ni3(O2)4", "space_group": "R-3", "property": "relaxed structure and formation energy", "method": {"name": "r²SCAN+U (U = 2.4 eV on Ni)", "program": "dft", "known_error": "On oxides and halides with a U in our tests, it missed measured formation enthalpies by 0.03 eV per atom and volumes by 1% on average."}, "notes": ["A learned potential took the relaxation's first steps, and DFT finished it. No distortion of lower symmetry was looked for, except any that an order of spins or orbitals brings, so the crystal may be unstable against one.", "The hull is built from a list of measured and predicted phases of these elements, in the same method. Most of those were relaxed by a learned potential and then loosely by DFT, which in a few left the potential's cell as it was.", "The energies of the metals with a U, and of O₂, F₂ and Cl₂, each have a shift that is fitted to measured formation enthalpies.", "The states at the Fermi level are averaged over about 0.1 eV.", "A label such as O1 counts that element's sites, in the structure's order.", "The formation energy is relative to Ni's fitted energy and O₂'s fitted energy.", "Our list of phases has no other structure of this formula, so none was compared.", "r²SCAN+U can choose the wrong magnetic order, or give one to a crystal that really has none."], "caution": "Some of these results are doubtful; see the notes after them.", "values": {"formation_energy_eV_per_atom": -0.581, "energy_above_hull_meV_per_atom": 92, "band_gap_eV": 0.0, "states_at_fermi_level_per_eV_per_atom": 0.32, "unenhanced_sommerfeld_coefficient_mJ_per_K2_per_mol_of_atoms": 0.76, "density_g_per_cm3": 4.88, "volume_Å3_per_atom": 9.4, "magnetic_order": "ferrimagnetic", "kind_of_order_is_decided_in_this_method": true, "net_moment_μB_per_formula_unit": 1.08, "dimensions_of_bonding": 3, "is_polar": false, "nearest_neighbours_Å": {"O–O": 1.38, "Ni–O": 2.0}, "neighbours": {"Ni": "6 O (4 at 2.00 and 2 at 2.02 Å) [NiO₆ octahedron]", "O1": "1 O at 1.45 Å and 3 Ni at 2.02 Å", "O2": "1 O at 1.38 Å and 2 Ni at 2.00 Å"}, "shortest_distances_of_other_pairs_Å": {"Ni–Ni": 3.3}, "lowest_mixture_of_other_formulas": [{"formula": "NiO", "space_group": "Fm-3m", "share_of_atoms": 0.545, "formation_energy_eV_per_atom": -1.234, "structure_is_from": "the Materials Project"}, {"formula": "O2", "share_of_atoms": 0.455}], "energy_above_that_mixture_meV_per_atom": 92}, "structure": {"cell": {"a": 6.67, "c": 8.052}, "sites": [["Ni", "9d", 0.5, 0, 0.5], ["O", "6c", 0, 0, 0.0902], ["O", "18f", 0.0491, 0.4352, 0.0258]], "relaxed_in": "r²SCAN+U (U = 2.4 eV on Ni)", "before_relaxation": {"source": "a calculated one from the Open Quantum Materials Database", "space_group": "R-3", "cell": {"a": 6.628, "c": 8.048}, "sites": [["Ni", "9d", 0.5, 0, 0.5], ["O", "6c", 0, 0, 0.0909], ["O", "18f", 0.051, 0.4359, 0.0265]]}}, "notes_on_the_results": {"notes": ["In its magnetic order, a distortion strains the crystal by up to 0.2%, which is averaged out in the structure that is given.", "Occupations of the d shells' natural orbitals, out of 1 for each spin, with U = 2.4 eV on Ni: Ni, majority 1.00, 0.99 × 2, 0.98, 0.93 and minority 0.99 × 2, 0.98, 0.22, 0.19.", "The electrons with a U may settle in several states, and this is the lowest that a search found in this cell.", "The crystal comes out as a metal with its U, which suits insulators: a U favours moments, and an order of charges or orbitals that would open a gap can be missed."]}, "run_times": {"relaxation_and_ground_state": ["The learned potential PET-OMat, first guess at the structure, which DFT may not use (11 atoms): 11 s on 4 vCPUs (AMD EPYC).", "r²SCAN+U single point, 7 runs (11 atoms): from 11 s (250 k-points, light settings) to 37 s (108 k-points, spin-polarised) on 4 vCPUs, summing to 2.3 min.", "r²SCAN+U single point, 10 runs (spin-polarised): from 16 s (22 atoms, 5×5×5 k-mesh, light settings) to 1.9 min (22 atoms, 128 k-points, light settings) on 16 vCPUs, summing to 8.0 min.", "r²SCAN+U search for the lowest filling of the orbitals, 2 runs (11 atoms, 3×3×3 k-mesh, spin-polarised, light settings): 10 to 13 s each on 4 vCPUs (Intel Xeon).", "r²SCAN+U relaxation, 3 runs (spin-polarised): from 76 s (11 atoms, 432 k-points, 8 steps) to 2.5 min (44 atoms, 108 k-points, 6 steps) on 16 vCPUs (AMD EPYC), summing to 6.3 min.", "r²SCAN+U single point with band energies, 2 runs (11 atoms, 864 k-points, bands at 507 k-points, spin-polarised): 1.8 to 1.9 min each on 16 vCPUs.", "Together these used 5.0 vCPU-hours."]}}